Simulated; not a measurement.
{"formula": "Mn3SnN", "space_group": "Pm-3m", "property": "vacancy", "of": {"defect": "Mn vacancy", "charge": 0}, "method": {"name": "r²SCAN supercell, relaxed in a fixed cell", "program": "dft", "known_error": "In 25 pure metals the vacancy's energy was 0.3 eV from the measured one on average and up to 1.1 eV off; no alloy or metallic compound was checked, and of magnetic compounds only two oxides, whose O vacancies were 0.3 and 0.9 eV too high."}, "notes": ["It is in an antiferromagnetic supercell of 60 atoms that repeats every 10.0 Å.", "In the compound the chemical potential of Mn is at most its element's, and wherever it is lower, the vacancy costs less by as much.", "The values leave out spin–orbit coupling.", "The remaining notes are on the crystal's structure and ground state.", "A non-collinear magnetic order, of which none was calculated, may be lower.", "r²SCAN can give a metal moments that are too large, or that the real one lacks, and can choose the wrong order.", "r²SCAN's large moments on Mn made several metals' volumes over 5% too large in our tests."], "caution": "The crystal's structure or ground state is in some doubt; see the notes after the results.", "values": {"formation_energy_with_its_atom_put_in_its_element_eV": 0.52, "the_same_with_no_atom_moved_eV": 0.8, "element_as": "antiferromagnetic δ-Mn (space group Im-3m, lower in r²SCAN than its usual form)", "change_of_net_moment_muB": 2.7}, "structure": {"cell": {"a": 4.087}, "sites": [["Mn", "3c", 0, 0.5, 0.5], ["Sn", "1a", 0, 0, 0], ["N", "1b", 0.5, 0.5, 0.5]], "relaxed_in": "r²SCAN", "starting_structure": "a measured one from the Crystallography Open Database"}, "ground_state": {"method": "r²SCAN", "program": "dft", "energy_above_hull_meV_per_atom": 0, "magnetic_order": "antiferromagnetic", "kind_of_order_is_decided_in_this_method": false}, "notes_on_the_results": {"notes": ["Relaxing moves the nearest atoms: 2 N by 0.14 Å outwards.", "A learned potential (PET-OMat) gave DFT its first guess, and found no other low minimum by pushing the atoms around this vacancy.", "The remaining notes are on the crystal's structure and ground state.", "The magnetic order is undecided, since the lowest states are too close to rank with confidence.", "In its magnetic order, a distortion strains the crystal by up to 2.7%, which is averaged out in the structure that is given."]}, "run_times": {"this_property": ["The learned potential PET-OMat, relaxations of a supercell with a vacancy (59 atoms, 1 defect position): 38 s on 16 vCPUs (AMD EPYC).", "r²SCAN relaxation in a fixed cell, 2 runs (3×3×3 k-mesh, spin-polarised, 4 steps): 88 s (60 atoms) and 95 s (59 atoms) on 16 vCPUs (AMD EPYC).", "r²SCAN single point, 3 runs (spin-polarised): from 59 s (59 atoms, 3×3×3 k-mesh) to 5.0 min (59 atoms, 210 k-points) on 16 vCPUs (AMD EPYC), summing to 7.5 min.", "r²SCAN single point (10 atoms, 162 k-points, spin-polarised): 25 s on 4 vCPUs (AMD EPYC).", "Together these used 3.0 vCPU-hours.", "Its runs, timed or not, include those on the perfect crystal, but not any shared ones behind its element's energy."]}}